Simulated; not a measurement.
{"formula": "Cs3AlGe2O7", "space_group": "C2/c", "property": "dielectric response", "method": {"name": "r²SCAN perturbation theory, at 0 K", "program": "dft", "known_error": "In our tests against measurements, in r²SCAN, electronic permittivities of main-group and closed-shell compounds were typically 4% too high (65 crystals), and static ones under 20 were 4% off (85, mostly measured at room temperature)."}, "notes": ["The indices and the reflectance, at normal incidence, hold well below the gap and above the vibrations, and the polarisability is by Clausius and Mossotti's relation. A single permittivity is a mean over directions, and the single index and the reflectance follow from the mean electronic permittivity. The principal indices are listed lowest first, and the birefringence is their spread.", "Tensors have x along a and y in the plane of a and b, and a Born tensor is that of the atom at its site's listed position, with a row for each direction of the field. An element's sites are numbered in the structure's order.", "The listed frequencies are harmonic, at Γ and transverse, with each degenerate set given once. Stability away from Γ wasn't calculated.", "The remaining notes are on the crystal's structure and ground state.", "The gap in r²SCAN is typically 20 to 30% too narrow, by our tests."], "structure": {"cell": {"a": 9.684, "b": 17.272, "c": 7.657, "beta": 126.72}, "sites": [["Cs", "4e", 0, 0.0125, 0.25], ["Cs", "8f", 0.2112, 0.1956, 0.7307], ["Al", "4e", 0, 0.4415, 0.25], ["Ge", "8f", 0.1618, 0.4009, 0.7388], ["O", "4e", 0, 0.6444, 0.25], ["O", "8f", 0.1005, 0.3788, 0.476], ["O", "8f", 0.1403, 0.1361, 0.0607], ["O", "8f", 0.158, 0.4979, 0.2661]], "relaxed_in": "r²SCAN", "starting_structure": "a measured one from the Crystallography Open Database"}, "values": {"static_permittivity": 7.35, "electronic_permittivity": 2.71, "ionic_permittivity": 4.64, "refractive_index": 1.65, "principal_refractive_indices": [1.636, 1.644, 1.66], "birefringence": 0.024, "reflectance_below_the_gap": 0.06, "electronic_polarisability_Å3_per_formula_unit": 22.3, "static_permittivity_tensor": [[7.31, 0, -0.41], [0, 6.99, 0], [-0.41, 0, 7.76]], "electronic_permittivity_tensor": [[2.73, 0, 0.03], [0, 2.68, 0], [0.03, 0, 2.73]], "born_charges_e": [{"site": "Cs1", "mean": 1.29, "tensor": [[1.32, 0, 0.11], [0, 1.17, 0], [0.09, 0, 1.39]]}, {"site": "Cs2", "mean": 1.35, "tensor": [[1.34, -0.01, 0.11], [0.02, 1.38, 0.04], [0.09, 0.04, 1.32]]}, {"site": "Al", "mean": 2.6, "tensor": [[2.43, 0, -0.34], [0, 2.5, 0], [-0.1, 0, 2.88]]}, {"site": "Ge", "mean": 2.93, "tensor": [[3.12, 0.12, -0.02], [-0.08, 2.68, -0.21], [0.01, -0.05, 2.99]]}, {"site": "O1", "mean": -1.83, "tensor": [[-2.89, 0, -0.02], [0, -1.37, 0], [0.01, 0, -1.23]]}, {"site": "O2", "mean": -1.83, "tensor": [[-1.48, -0.04, 0.44], [0.01, -1.44, 0.21], [0.29, 0.21, -2.58]]}, {"site": "O3", "mean": -1.73, "tensor": [[-1.72, 0.04, -0.36], [0.08, -1.63, 0.21], [-0.34, 0.2, -1.84]]}, {"site": "O4", "mean": -1.75, "tensor": [[-1.7, -0.32, -0.05], [-0.42, -2.14, 0], [-0.05, 0.07, -1.4]]}], "infrared_active_frequencies_cm-1": [45, 46, 49, 62, 64, 69, 77, 87, 90, 99, 133, 152, 196, 202, 214, 227, 230, 260, 268, 288, 305, 327, 352, 379, 486, 502, 553, 579, 597, 747, 795, 800, 810, 863, 873, 879], "permittivity_that_each_adds": [0.0, 0.0, 0.07, 0.23, 0.15, 0.98, 0.0, 0.77, 0.19, 0.78, 0.01, 0.0, 0.02, 0.05, 0.01, 0.02, 0.1, 0.01, 0.07, 0.32, 0.0, 0.21, 0.02, 0.0, 0.01, 0.12, 0.02, 0.02, 0.07, 0.1, 0.11, 0.03, 0.03, 0.0, 0.03, 0.05], "other_optical_frequencies_cm-1": [36, 46, 50, 55, 60, 62, 67, 67, 80, 85, 100, 107, 109, 134, 160, 184, 185, 196, 198, 247, 277, 292, 298, 308, 320, 326, 417, 491, 498, 546, 607, 631, 746, 790, 814, 816, 817, 863, 870], "highest_polar_longitudinal_frequency_cm-1": 911}, "ground_state": {"method": "r²SCAN", "program": "dft", "energy_above_hull_meV_per_atom": 0, "magnetic_order": "none"}, "notes_on_the_results": {"notes": ["Of the 4.64 that the ions add to the mean permittivity, 0.98 comes from the vibration at 69 cm⁻¹ (kinetic energy 46% Cs, 27% Ge and 21% O), 0.78 from that at 99 cm⁻¹ (40% Cs, 32% O and 27% Ge) and 0.77 from that at 87 cm⁻¹ (56% Cs, 21% Ge and 19% O). The lowest vibration that adds 0.1 or more is at 62 cm⁻¹ (85% Cs), and adds 0.23. The polar vibrations' mean frequency, weighted by what each adds and taken over inverse squares, is 94 cm⁻¹. That leaves out those under 62 cm⁻¹, which together add only 0.08.", "The lowest optical vibration's kinetic energy is 58% Cs, 24% O and 14% Ge, and the highest one's 83% O and 14% Al.", "The structure's symmetry forbids piezoelectricity."]}, "run_times": {"this_property": ["r²SCAN DFPT Γ-point phonons, permittivity and Born charges with their ground state (26 atoms, 3×3×3 k-mesh, further k-points of its own for the field's response): 87 s on 16 vCPUs (AMD EPYC)."]}}